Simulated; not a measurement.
{"formula": "Ba3P6O6N8", "space_group": "P-3", "property": "point defect", "of": {"defect": "F on O's site"}, "method": {"name": "DD-RSH-CAM supercell at one k-point, with the atoms held where r²SCAN left them after a search in PBEsol, and corrected for its size", "program": "VASP 6.6.1, with our DFT code for the band gap and the permittivities, and pydefect 0.10.1 for the correction", "known_error": "Seventeen donors' levels were 0.19 eV from measured ones on average, but the six deeper than 0.1 eV were 0.4 off and the worst 1.7."}, "notes": ["Charges from +1 to −3 were calculated, in a supercell of 69 atoms whose images lie 9.8 Å apart. There, at one mean-value k-point, away from Γ, VASP relaxed 19 defect structures with PBEsol, and then, with r²SCAN, the best at each charge that the defect held. A relaxation stops, often at its first step in the second functional, once it is predicted to gain under 4 meV more in the first or 8 meV in the second, and that gain is counted. One that runs out of steps may have up to 50 meV left. The size correction (after Kumagai and Oba) uses a static permittivity of 9.9 to 11.0 by axis.", "A charge more negative than −1 would be unusual for this defect, and isn't counted. Its last electrons may be trapped on the host's atoms beside it.", "Only the nearest neighbours are listed, so longer bonds may be left out.", "In our tests on nine oxides of Zn, Cd or main-group metals, DD-RSH-CAM's gap was always wider than the measured one, by 0.7 eV on average. So this gap may be too wide, and levels may lie nearer one edge or both than is given.", "The remaining notes are on the crystal's structure and ground state.", "The gap in r²SCAN is typically 20 to 30% too narrow, by our tests."], "caution": "Some of these results are doubtful; see the notes after them.", "values": {"host_band_gap_eV": 7.43, "stable_charges": [1, -1], "further_charges_may_be_stable": true, "transition_levels": [{"charges": "+1/-1", "above_valence_band_eV": 3.86, "below_conduction_band_eV": 3.57}]}, "structure": {"cell": {"a": 7.419, "c": 6.333}, "sites": [["Ba", "1a", 0, 0, 0], ["Ba", "2d", "1/3", "2/3", 0.1146], ["P", "6g", 0.1763, 0.4002, 0.6027], ["O", "6g", 0.0772, 0.3679, 0.8211], ["N", "2d", "1/3", "2/3", 0.5724], ["N", "6g", 0.0229, 0.3283, 0.4019]], "relaxed_in": "r²SCAN", "starting_structure": "a measured one from the Crystallography Open Database"}, "ground_state": {"method": "r²SCAN", "program": "our DFT code", "energy_above_hull_meV_per_atom": 0, "magnetic_order": "none"}, "notes_on_the_results": {"notes": ["VASP then ran DD-RSH-CAM on five of the defect's structures and on the perfect cell, with the atoms held. Those are the states that were stable in r²SCAN or might become so, and the hybrid hasn't tested any other charge. The valence-band top is the perfect cell's highest level, moved by r²SCAN's step from its k-point to the true top, and the gap of 7.4 eV is DD-RSH-CAM's by our DFT code. DD-RSH-CAM's share of exact exchange falls from 100% at short range to 28% at long range, which is the inverse of the crystal's electronic permittivity, and is half way between at 0.3 Å.", "The study in r²SCAN has these doubts. At a charge of −3, but for the move of the conduction-band bottom to HSE06's, electrons are bound hardly more deeply than in the perfect crystal, if at all, and may lie on the host. So that charge isn't counted. Whether a charge more negative than −1 is stable isn't known, since that turns on an energy that this method can't give. The hybrid ran only on its structures, so a level beside a charge of −3 isn't settled here either.", "As the Fermi level rises through the gap, the defect's charge seems to go from +1 to −1, then −2, then −3. (+1/−1) lies 3.86 eV above the valence-band top and 3.57 eV below the conduction-band bottom. It takes more than one electron at once (negative U), and there the charge 0 lies 0.55 eV higher. (−1/−2) isn't settled, and came out 5.51 eV above the valence-band top and 1.93 eV below the conduction-band bottom. (−2/−3) isn't settled, and came out 5.51 eV above the valence-band top and 1.92 eV below the conduction-band bottom.", "Counting from the valence-band top, the study from r²SCAN's energies, in HSE06's gap of 6.0 eV, has (+1/−1) at 2.85 eV; (−1/−3) at 4.51 eV. That puts (+1/−1) 3.17 eV and (−1/−3) 1.51 eV below HSE06's conduction-band bottom. Not all of that study's levels are settled.", "At a charge of +1, it has 1 P at 1.64 Å, where O had 1 P at 1.53 Å. At a charge of −1, it has 3 Ba at 2.46 to 2.55 Å, 2 O at 2.62 to 2.71 Å, 1 N at 2.69 Å and 1 P at 2.79 Å, where O had 1 P at 1.53 Å and 1 Ba at 2.74 Å, and lies 1.2 Å off the site. At a charge of −2, with one unpaired electron and 63% of the atoms' spin on one P, it has 3 Ba at 2.46 to 2.63 Å, 2 O at 2.67 to 2.80 Å, 1 P at 2.76 Å and 1 N at 2.77 Å, where O had 1 P at 1.53 Å and 1 Ba at 2.74 Å, and lies 1.1 Å off the site, and one P atom has moved 1.1 Å off its site. At a charge of −3, it has 3 Ba at 2.51 to 2.57 Å, 2 O at 2.87 to 3.05 Å and 1 P at 3.03 Å, where O had 1 P at 1.53 Å and 1 Ba at 2.74 Å, and lies 0.7 Å off the site, and one P atom has moved 1.7 Å off its site.", "At a charge of +1, DD-RSH-CAM leaves a force of 1.1 eV/Å, net of any in the perfect cell, on an atom, so that state might gain up to some tenths of an eV by relaxing."]}, "run_times": {"this_property": ["Our DFT code, r²SCAN DFPT permittivity and Born charges with their ground state (23 atoms, 36 k-points, further k-points of its own for the field's response): 14 s on 16 vCPUs (AMD EPYC).", "Our DFT code, RPA@r²SCAN dielectric matrix at one q-point with its ground state (23 atoms, 3 k-points, 1,259 empty bands, 150 eV screening cutoff): 34 s on 16 vCPUs (AMD EPYC).", "Our DFT code, DD-RSH-CAM single point (23 atoms, 18 k-points): 44 s on 16 vCPUs (AMD EPYC).", "Our DFT code, DD-RSH-CAM's screened stand-in single point with band energies (23 atoms, 18 k-points, bands at 2 k-points): 79 s on 16 vCPUs (AMD EPYC).", "Our DFT code, r²SCAN single point (23 atoms, 36 k-points): 11 s on 4 vCPUs (AMD EPYC).", "Our DFT code, HSE06 single point with band energies (23 atoms, 18 k-points, bands at 2 k-points): 61 s on 16 vCPUs (AMD EPYC).", "Our DFT code, r²SCAN single point with band energies (23 atoms, 80 k-points, bands at 4 k-points): 15 s on 4 vCPUs (AMD EPYC).", "Our DFT code, r²SCAN DFPT Γ-point phonons, permittivity and Born charges with their ground state (23 atoms, 36 k-points, further k-points of its own for the field's response): 33 s on 16 vCPUs (AMD EPYC).", "pydefect, finite-size charge corrections, 24 runs: 2 to 3 s each on 4 vCPUs (AMD EPYC), summing to 67 s.", "Its runs, timed or not, include those on the perfect crystal, and the semilocal search for the defect's structures."]}}